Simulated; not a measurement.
{"formula": "Co3Sn(PO4)4", "space_group": "Pm", "property": "magnetic ground state among collinear orders", "method": {"name": "r²SCAN+U (U = 2.3 eV on Co)", "program": "dft", "known_error": "On oxides and halides with a U in our tests, it told rightly whether a magnet has a net moment or is an antiferromagnet in 158 of 184, missed measured ordered moments by 0.3 μB on average, and gave an order to 10 of 11 that really have none. Its competing phases and elements may have used any of our builds. Put on one zero, their energies agreed within 0.13 meV per atom in nine of ten, but about one magnetic run in fifty ended in another state."}, "notes": ["The moments are spins alone, and a site's is that within a sphere whose radius is about 0.4 of its atom's shortest bond.", "A label such as Co1 counts that element's sites, in the structure's order.", "The values with spin–orbit coupling rest on a further run, with no atom moved and the spins started along c. All the others leave it out.", "In our tests on oxides, the gap in r²SCAN with a U missed measured ones by 0.5 eV on average, and was about as often too wide as too narrow."], "caution": "Some of these results are doubtful; see the notes after them.", "structure": {"cell": {"a": 4.814, "b": 5.828, "c": 9.818, "beta": 89.5}, "sites": [["Co", "1a", 0, 0, 0], ["Co", "1a", 0.3818, 0, 0.5077], ["Co", "1b", 0.5209, 0.5, 0.954], ["Sn", "1b", 0.8921, 0.5, 0.4477], ["P", "1a", 0.5509, 0, 0.8237], ["P", "1a", 0.8498, 0, 0.314], ["P", "1b", 0.0742, 0.5, 0.13], ["P", "1b", 0.3225, 0.5, 0.6404], ["O", "1a", 0.1538, 0, 0.3412], ["O", "1a", 0.2372, 0, 0.851], ["O", "1a", 0.6106, 0, 0.674], ["O", "1a", 0.7944, 0, 0.1606], ["O", "1b", 0.1414, 0.5, 0.2836], ["O", "1b", 0.2775, 0.5, 0.792], ["O", "1b", 0.6333, 0.5, 0.6083], ["O", "1b", 0.7617, 0.5, 0.1132], ["O", "2c", 0.222, 0.2944, 0.0595], ["O", "2c", 0.1712, 0.2975, 0.5654], ["O", "2c", 0.6951, 0.2069, 0.8984], ["O", "2c", 0.6945, 0.2075, 0.3834]], "relaxed_in": "r²SCAN+U (U = 2.3 eV on Co)", "starting_structure": "a calculated one from the Materials Project"}, "values": {"magnetic_order": "antiferromagnetic", "kind_of_order_is_decided_in_this_method": false, "net_moment_μB_per_formula_unit": 0.0, "site_moments_μB": {"Co1": [2.96, -2.96], "Co2": [2.58, -2.58], "Co3": [3.03, -3.03], "O2": [0.15, -0.15], "O3": [0.03, -0.03], "O4": [0.14, -0.14], "O6": [0.06, -0.06], "O8": [0.09, -0.09], "O11": [0.05, -0.05]}, "with_spin_orbit": {"sizes_of_spin_moments_μB": {"Co": {"from": 2.58, "to": 3.03}, "O": {"from": 0.0, "to": 0.15}}}, "without_it_on_the_same_k_points": {"sizes_of_spin_moments_μB": {"Co": {"from": 2.58, "to": 3.03}, "O": {"from": 0.0, "to": 0.15}}}, "list_of_orders": [{"order": "the ground state's order (spins opposed in all of the Co1–Co3 pairs at 3.78 Å, all at 3.84 Å, none of the Co1–Co2 pairs at 5.11 Å and all at 5.31 Å)", "energy_meV_per_magnetic_atom": -19.3}, {"order": "spins opposed in half of the Co1–Co3 pairs at 3.78 Å, half at 3.84 Å, all of the Co1–Co2 pairs at 5.11 Å and all at 5.31 Å", "energy_meV_per_magnetic_atom": -18.3}, {"order": "spins opposed in half of the Co1–Co3 pairs at 3.78 Å, half at 3.84 Å, none of the Co1–Co2 pairs at 5.11 Å and all at 5.31 Å", "energy_meV_per_magnetic_atom": -18.0}, {"order": "parallel spins", "energy_meV_per_magnetic_atom": 0}]}, "ground_state": {"method": "r²SCAN+U", "program": "dft", "energy_above_hull_meV_per_atom": 49}, "notes_on_the_results": {"notes": ["By their coarse meshes of k-points, the list's energies can be several meV off.", "Spins are opposed in all of the Co1–Co3 pairs at 3.75 Å and in all at 3.87 Å.", "This is the lowest state found from 26 collinear starts. The list's distances and energies, per Co, are from rougher runs with fewer k-points, on the structure relaxed from parallel spins. With the two compared states relaxed and with the full k-points, this state lies 43 meV per Co below parallel spins. The list leaves out further states, from −17.4 up.", "This order ends lower than in the list, after a relaxation that strains the crystal by up to 1.1% and shifts atoms by up to 0.08 Å.", "The electrons with a U may settle in several states, and this is the lowest that a search found in this cell."]}}